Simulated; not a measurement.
{"material": "Sb(0001) on HfSiO₄(101) (zircon structure)", "family": "metal films on oxides and halides", "design": {"metal": "Sb(0001)", "substrate": "HfSiO4(101)"}, "interface": "Sb(0001) on HfSiO₄(101) (zircon structure)", "metal_structure": "α-arsenic", "model": "A clean film on a clean face, at 0 K. It is strained to a common cell with at least six of its atoms to a layer, and never to a smaller one or a multiple of that, even where the two lattices match, so it usually meets the face at many different sites. The work of adhesion is the work to part them, or twice the metal's surface energy if that is less. The contact angle follows from it by the Young–Dupré equation.", "method": "r²SCAN+rVV10 with PAW at 450 eV, in the DFT code. The learned potential PET-MAD searched for the face's reconstruction and the film's placing, and DFT relaxed the lowest that it found, with the ceramic's lower half held and the film's outer layers rigid. There is no dipole correction. Each material's crystal and surface energy, and an insulator's band edges, were calculated once beforehand, and aren't among this design's timed runs.", "check_against_measurements": {"summary": "The work of adhesion was compared with published wetting, mostly read at second hand (Harding 1970, Ogino 1973, Li 1992, Gladkikh 2015, and others). Nearly all is of liquid drops, whose works were divided by 0.78, the median ratio of the liquids' measured tensions to the calculated surface energies. On 46 pairs, changes were 0.73 J/m² off, against 0.84 for predicting none, but changes of substrate alone were no better than predicting none, and Fe, Co and Ni on silica came out about 1 J/m² too low. So the least change is supported only for a change of metal. A single contact angle, fitted to all pairs, does better, at 0.60. Pairs that reacted in the laboratory were left out, though some are allowed here, such as Ti on MgO. The angle was not scored, and the height and the barrier are unchecked. Three pairs that were found later, on Y₂O₃ and BaTiO₃, were missed by 0.4 to 0.6 J/m², and leave those figures nearly as they are. Only 16 of the listed crystals were compared, so the rest are unchecked, as are films of Sb, Bi and compounds.", "properties": {"work of adhesion": {"bar": "missed, with an error in a change of 0.73 J/m² where at most 0.45 was allowed, and 73% of signs right where 80% were needed", "least_change_taken_as_resolved": "0.8 J/m²"}}, "failed": {"a work of adhesion's change between two substrates": "an error in a change of 0.68 J/m², against a bar of 0.45 and 0.60 for predicting no change"}}, "work_of_adhesion_J_per_m2": 0.46, "work_to_part_J_per_m2": 0.46, "work_to_part_before_sides_relax_J_per_m2": 0.52, "work_to_part_by_PET_MAD_J_per_m2": 0.28, "given_back_as_sides_relax_J_per_m2": {"film": 0.03, "ceramic": 0.03}, "contact_angle_degrees": 57, "metal_surface_energy_J_per_m2": 0.3, "ceramic_surface_energy_mean_of_both_faces_J_per_m2": 2.01, "first_layer_above_highest_ceramic_atom_angstrom": 2.73, "first_layer_to_nearest_ceramic_atom": {"Sb–Hf": {"least_angstrom": 3.13, "mean_angstrom": 3.6, "film_atoms": 9, "film_atoms_near_the_least": 5, "near_means_within_angstrom": 0.35}, "Sb–O": {"least_angstrom": 3.0, "mean_angstrom": 3.23, "film_atoms": 9, "film_atoms_near_the_least": 7, "near_means_within_angstrom": 0.35}, "Sb–Si": {"least_angstrom": 3.52, "mean_angstrom": 4.16, "film_atoms": 9, "film_atoms_near_the_least": 2, "near_means_within_angstrom": 0.35}}, "in_the_top_angstrom_of_a_cell_of_the_bare_face": "4 O, 1 Hf and 1 Si", "area_angstrom2": 145.6, "film_principal_strains": [0.0577, -0.0569], "angle_as_laid_between_film_shortest_in_plane_bond_and_face_shortest_repeat_degrees": 8.1, "k_mesh": [3, 2, 1], "electron_barrier_with_HSE06_edges_eV": 4.4, "ceramic_HSE06_gap_on_its_mesh_eV": 7.3, "barrier_range_over_the_middle_atoms_eV": 0.82, "barrier_definition": "The bulk's HSE06 conduction edge, lined up on the electrostatic potential at the slab's middle atoms, less the slab's r²SCAN+rVV10 Fermi level. The range is the span of those atoms' line-ups. That span is between single sites of a thin, relaxed slab, and isn't the mean's error. In 173 test designs the innermost atoms alone moved the mean by at most about 0.25 eV.", "bulk_HSE06_and_r2SCAN_edges_seconds_on_16_CPUs": 36, "crystals": ["Sb is indexed in R-3m, with a = 4.328 Å, c = 11.344 Å, as DFT relaxed it. It started from the Crystallography Open Database's entry 9009655, which PET-MAD relaxed first."], "structure_relaxed_by_PET_MAD": {"cell_angstrom": [[2.295, 10.556, 0.0], [-12.648, 5.278, 0.0], [0.0, 0.0, 30.414]], "elements": ["Hf", "Hf", "Hf", "Hf", "Hf", "O", "O", "O", "O", "O", "O", "O", "O", "O", "O", "O", "O", "O", "O", "O", "O", "O", "O", "O", "O", "Si", "Si", "Si", "Si", "Si", "Si", "Si", "Si", "Si", "Si", "O", "O", "O", "O", "O", "O", "O", "O", "O", "O", "O", "O", "O", "O", "O", "O", "O", "O", "O", "O", "Hf", "Hf", "Hf", "Hf", "Hf", "Hf", "Hf", "Hf", "Hf", "Hf", "O", "O", "O", "O", "O", "O", "O", "O", "O", "O", "O", "O", "O", "O", "O", "O", "O", "O", "O", "O", "Si", "Si", "Si", "Si", "Si", "Si", "Si", "Si", "Si", "Si", "O", "O", "O", "O", "O", "O", "O", "O", "O", "O", "O", "O", "O", "O", "O", "O", "O", "O", "O", "O", "Hf", "Hf", "Hf", "Hf", "Hf", "Sb", "Sb", "Sb", "Sb", "Sb", "Sb", "Sb", "Sb", "Sb", "Sb", "Sb", "Sb", "Sb", "Sb", "Sb", "Sb", "Sb", "Sb", "Sb", "Sb", "Sb", "Sb", "Sb", "Sb", "Sb", "Sb", "Sb", "Sb", "Sb", "Sb", "Sb", "Sb", "Sb", "Sb", "Sb", "Sb", "Sb", "Sb", "Sb", "Sb", "Sb", "Sb", "Sb", "Sb", "Sb", "Sb", "Sb", "Sb", "Sb", "Sb", "Sb", "Sb", "Sb", "Sb"], "positions_angstrom": [[-6.343, 6.739, 5.626], [-7.954, 12.017, 5.626], [-11.861, 6.739, 5.626], [-0.824, 6.739, 5.626], [-2.436, 12.017, 5.626], [-5.358, 8.475, 5.501], [-6.969, 13.753, 5.501], [-10.876, 8.475, 5.501], [0.16, 8.475, 5.501], [-3.746, 3.197, 5.501], [-3.808, 10.568, 5.5], [-7.715, 5.29, 5.5], [-9.327, 10.568, 5.5], [1.71, 10.568, 5.5], [-2.197, 5.29, 5.5], [-2.447, 7.94, 5.895], [-6.354, 2.662, 5.895], [-7.966, 7.94, 5.895], [-9.577, 13.218, 5.895], [-0.836, 2.662, 5.895], [-4.787, 5.587, 6.289], [-6.399, 10.865, 6.289], [-10.306, 5.587, 6.289], [0.731, 5.587, 6.289], [-0.88, 10.865, 6.289], [-5.057, 9.872, 6.246], [-8.964, 4.594, 6.246], [-10.575, 9.872, 6.246], [0.462, 9.872, 6.246], [-3.445, 4.594, 6.246], [-7.91, 7.898, 7.476], [-9.521, 13.176, 7.476], [-0.78, 2.62, 7.476], [-2.392, 7.898, 7.476], [-4.003, 13.176, 7.476], [-6.574, 6.909, 7.64], [-8.186, 12.187, 7.64], [-12.093, 6.909, 7.64], [-1.056, 6.909, 7.64], [-2.667, 12.187, 7.64], [-4.939, 9.785, 7.919], [-8.846, 4.507, 7.919], [-10.458, 9.785, 7.919], [0.579, 9.785, 7.919], [-3.328, 4.507, 7.919], [-3.66, 7.317, 8.279], [-5.272, 12.595, 8.279], [-9.179, 7.317, 8.279], [-10.79, 12.595, 8.279], [-2.049, 2.039, 8.279], [-7.724, 9.281, 8.279], [-9.336, 14.559, 8.279], [-0.594, 4.003, 8.279], [-2.206, 9.281, 8.279], [-6.113, 4.003, 8.279], [-5.066, 5.793, 8.593], [-6.678, 11.071, 8.593], [-10.585, 5.793, 8.593], [0.452, 5.793, 8.593], [-1.159, 11.071, 8.593], [-4.0, 9.086, 9.662], [-7.911, 3.811, 9.653], [-9.511, 9.084, 9.651], [1.523, 9.095, 9.656], [-2.389, 3.813, 9.658], [-6.829, 5.577, 9.996], [-8.438, 10.856, 9.986], [-12.344, 5.581, 9.997], [-1.306, 5.578, 9.998], [-2.917, 10.853, 10.001], [-5.369, 7.537, 10.002], [-6.98, 12.809, 9.994], [-10.89, 7.538, 10.001], [0.147, 7.548, 9.994], [-3.768, 2.268, 9.993], [-5.697, 10.343, 10.363], [-9.633, 5.047, 10.342], [-11.212, 10.341, 10.323], [-0.161, 10.377, 10.353], [-4.095, 5.075, 10.364], [-2.476, 7.96, 10.641], [-4.093, 13.239, 10.638], [-7.987, 7.963, 10.632], [-9.596, 13.252, 10.638], [-0.869, 2.684, 10.642], [-6.664, 6.976, 10.791], [-8.276, 12.251, 10.781], [-12.183, 6.979, 10.792], [-1.142, 6.98, 10.783], [-2.76, 12.257, 10.785], [-5.587, 10.258, 12.037], [-9.508, 4.968, 12.013], [-11.098, 10.265, 11.988], [-0.052, 10.292, 12.027], [-3.98, 4.993, 12.038], [-4.253, 9.272, 12.018], [-8.167, 3.991, 11.949], [-9.761, 9.289, 11.972], [1.274, 9.296, 12.003], [-2.651, 4.0, 11.992], [-6.6, 6.927, 12.381], [-8.214, 12.191, 12.368], [-12.124, 6.926, 12.382], [-1.068, 6.933, 12.371], [-2.699, 12.221, 12.373], [-6.85, 9.587, 12.779], [-8.44, 14.843, 12.801], [0.302, 4.305, 12.718], [-1.336, 9.628, 12.72], [-5.236, 4.316, 12.794], [-3.686, 6.386, 12.794], [-5.307, 11.658, 12.788], [-9.22, 6.373, 12.722], [-10.865, 11.679, 12.701], [-2.08, 1.122, 12.807], [-2.673, 8.138, 12.691], [-6.626, 2.858, 12.674], [-8.234, 8.119, 12.683], [-9.835, 13.393, 12.68], [-1.092, 2.872, 12.685], [-10.427, 16.041, 15.513], [-9.707, 12.05, 15.678], [-6.763, 18.44, 15.738], [-14.678, 17.773, 15.662], [-14.151, 13.659, 15.745], [-11.189, 20.115, 15.666], [-18.71, 19.489, 15.609], [-18.202, 15.406, 15.657], [-15.38, 21.902, 15.593], [-11.444, 13.863, 17.122], [-8.537, 20.329, 17.028], [-7.842, 16.128, 16.979], [-15.698, 15.596, 17.217], [-12.87, 21.981, 17.169], [-12.094, 17.866, 17.161], [-19.797, 17.347, 17.14], [-16.908, 23.792, 17.255], [-16.275, 19.684, 17.21], [-9.647, 17.959, 19.622], [-9.007, 13.854, 19.622], [-8.367, 9.749, 19.622], [-13.864, 19.718, 19.622], [-13.223, 15.614, 19.622], [-12.583, 11.508, 19.622], [-18.08, 21.478, 19.622], [-17.439, 17.373, 19.622], [-16.799, 13.268, 19.622], [-10.626, 15.809, 21.132], [-9.986, 11.704, 21.132], [-7.05, 18.155, 21.132], [-14.842, 17.568, 21.132], [-14.202, 13.463, 21.132], [-11.266, 19.914, 21.132], [-19.058, 19.328, 21.132], [-18.418, 15.223, 21.132], [-15.482, 21.673, 21.132], [-11.605, 13.659, 23.404], [-8.669, 20.11, 23.404], [-8.029, 16.004, 23.404], [-15.821, 15.418, 23.404], [-12.885, 21.869, 23.404], [-12.245, 17.764, 23.404], [-20.037, 17.177, 23.404], [-17.101, 23.628, 23.404], [-16.461, 19.523, 23.404], [-9.647, 17.959, 24.914], [-9.007, 13.854, 24.914], [-8.367, 9.749, 24.914], [-13.864, 19.718, 24.914], [-13.223, 15.614, 24.914], [-12.583, 11.508, 24.914], [-18.08, 21.478, 24.914], [-17.439, 17.373, 24.914], [-16.799, 13.268, 24.914]]}, "structure_relaxed_by_DFT": {"cell_angstrom": [[2.295, 10.556, 0.0], [-12.648, 5.278, 0.0], [0.0, 0.0, 30.414]], "elements": ["Hf", "Hf", "Hf", "Hf", "Hf", "O", "O", "O", "O", "O", "O", "O", "O", "O", "O", "O", "O", "O", "O", "O", "O", "O", "O", "O", "O", "Si", "Si", "Si", "Si", "Si", "Si", "Si", "Si", "Si", "Si", "O", "O", "O", "O", "O", "O", "O", "O", "O", "O", "O", "O", "O", "O", "O", "O", "O", "O", "O", "O", "Hf", "Hf", "Hf", "Hf", "Hf", "Hf", "Hf", "Hf", "Hf", "Hf", "O", "O", "O", "O", "O", "O", "O", "O", "O", "O", "O", "O", "O", "O", "O", "O", "O", "O", "O", "O", "Si", "Si", "Si", "Si", "Si", "Si", "Si", "Si", "Si", "Si", "O", "O", "O", "O", "O", "O", "O", "O", "O", "O", "O", "O", "O", "O", "O", "O", "O", "O", "O", "O", "Hf", "Hf", "Hf", "Hf", "Hf", "Sb", "Sb", "Sb", "Sb", "Sb", "Sb", "Sb", "Sb", "Sb", "Sb", "Sb", "Sb", "Sb", "Sb", "Sb", "Sb", "Sb", "Sb", "Sb", "Sb", "Sb", "Sb", "Sb", "Sb", "Sb", "Sb", "Sb", "Sb", "Sb", "Sb", "Sb", "Sb", "Sb", "Sb", "Sb", "Sb", "Sb", "Sb", "Sb", "Sb", "Sb", "Sb", "Sb", "Sb", "Sb", "Sb", "Sb", "Sb", "Sb", "Sb", "Sb", "Sb", "Sb", "Sb"], "positions_angstrom": [[-6.343, 6.739, 5.626], [-7.954, 12.017, 5.626], [-11.861, 6.739, 5.626], [-0.824, 6.739, 5.626], [-2.436, 12.017, 5.626], [-5.358, 8.475, 5.501], [-6.969, 13.753, 5.501], [-10.876, 8.475, 5.501], [0.16, 8.475, 5.501], [-3.746, 3.197, 5.501], [-3.808, 10.568, 5.5], [-7.715, 5.29, 5.5], [-9.327, 10.568, 5.5], [1.71, 10.568, 5.5], [-2.197, 5.29, 5.5], [-2.447, 7.94, 5.895], [-6.354, 2.662, 5.895], [-7.966, 7.94, 5.895], [-9.577, 13.218, 5.895], [-0.836, 2.662, 5.895], [-4.787, 5.587, 6.289], [-6.399, 10.865, 6.289], [-10.306, 5.587, 6.289], [0.731, 5.587, 6.289], [-0.88, 10.865, 6.289], [-5.057, 9.872, 6.246], [-8.964, 4.594, 6.246], [-10.575, 9.872, 6.246], [0.462, 9.872, 6.246], [-3.445, 4.594, 6.246], [-7.91, 7.898, 7.476], [-9.521, 13.176, 7.476], [-0.78, 2.62, 7.476], [-2.392, 7.898, 7.476], [-4.003, 13.176, 7.476], [-6.574, 6.909, 7.64], [-8.186, 12.187, 7.64], [-12.093, 6.909, 7.64], [-1.056, 6.909, 7.64], [-2.667, 12.187, 7.64], [-4.939, 9.785, 7.919], [-8.846, 4.507, 7.919], [-10.458, 9.785, 7.919], [0.579, 9.785, 7.919], [-3.328, 4.507, 7.919], [-3.66, 7.317, 8.279], [-5.272, 12.595, 8.279], [-9.179, 7.317, 8.279], [-10.79, 12.595, 8.279], [-2.049, 2.039, 8.279], [-7.724, 9.281, 8.279], [-9.336, 14.559, 8.279], [-0.594, 4.003, 8.279], [-2.206, 9.281, 8.279], [-6.113, 4.003, 8.279], [-5.066, 5.793, 8.593], [-6.678, 11.071, 8.593], [-10.585, 5.793, 8.593], [0.452, 5.793, 8.593], [-1.159, 11.071, 8.593], [-3.993, 9.081, 9.658], [-7.905, 3.81, 9.65], [-9.506, 9.082, 9.646], [1.528, 9.089, 9.654], [-2.383, 3.806, 9.655], [-6.827, 5.58, 9.988], [-8.44, 10.861, 9.978], [-12.344, 5.581, 9.99], [-1.31, 5.579, 9.995], [-2.922, 10.855, 9.991], [-5.37, 7.54, 9.992], [-6.985, 12.816, 9.985], [-10.895, 7.545, 9.991], [0.141, 7.551, 9.986], [-3.768, 2.267, 9.985], [-5.7, 10.348, 10.36], [-9.631, 5.061, 10.338], [-11.212, 10.35, 10.314], [-0.157, 10.383, 10.348], [-4.102, 5.067, 10.362], [-2.48, 7.961, 10.636], [-4.09, 13.245, 10.636], [-7.988, 7.96, 10.619], [-9.6, 13.254, 10.635], [-0.874, 2.679, 10.636], [-6.662, 6.977, 10.784], [-8.276, 12.255, 10.778], [-12.183, 6.978, 10.786], [-1.144, 6.982, 10.782], [-2.76, 12.256, 10.778], [-5.589, 10.26, 12.029], [-9.498, 4.975, 12.005], [-11.094, 10.271, 11.975], [-0.052, 10.295, 12.02], [-3.976, 4.984, 12.032], [-4.259, 9.272, 12.018], [-8.156, 4.0, 11.933], [-9.756, 9.297, 11.96], [1.269, 9.295, 12.01], [-2.652, 3.991, 11.996], [-6.599, 6.938, 12.376], [-8.215, 12.198, 12.366], [-12.124, 6.928, 12.376], [-1.071, 6.945, 12.37], [-2.703, 12.222, 12.366], [-6.852, 9.591, 12.778], [-8.431, 14.844, 12.788], [0.306, 4.301, 12.697], [-1.346, 9.636, 12.701], [-5.228, 4.315, 12.812], [-3.674, 6.384, 12.773], [-5.301, 11.665, 12.777], [-9.208, 6.378, 12.723], [-10.856, 11.685, 12.688], [-2.072, 1.12, 12.812], [-2.675, 8.147, 12.692], [-6.629, 2.862, 12.673], [-8.238, 8.129, 12.671], [-9.831, 13.405, 12.685], [-1.087, 2.874, 12.685], [-10.406, 15.975, 15.399], [-9.709, 11.982, 15.603], [-6.779, 18.423, 15.672], [-14.611, 17.69, 15.461], [-14.111, 13.6, 15.67], [-11.21, 20.119, 15.591], [-18.751, 19.442, 15.476], [-18.17, 15.337, 15.539], [-15.351, 21.868, 15.442], [-11.402, 13.846, 17.083], [-8.551, 20.302, 17.004], [-7.822, 16.076, 16.91], [-15.66, 15.567, 17.114], [-12.892, 21.96, 17.124], [-12.076, 17.811, 17.044], [-19.759, 17.272, 17.049], [-16.868, 23.732, 17.156], [-16.229, 19.614, 17.019], [-9.677, 17.958, 19.432], [-9.037, 13.853, 19.432], [-8.397, 9.748, 19.432], [-13.893, 19.717, 19.432], [-13.253, 15.612, 19.432], [-12.613, 11.507, 19.432], [-18.109, 21.477, 19.432], [-17.469, 17.372, 19.432], [-16.829, 13.267, 19.432], [-10.656, 15.808, 20.942], [-10.015, 11.703, 20.942], [-7.08, 18.154, 20.942], [-14.872, 17.567, 20.942], [-14.232, 13.462, 20.942], [-11.296, 19.913, 20.942], [-19.088, 19.326, 20.942], [-18.448, 15.222, 20.942], [-15.512, 21.672, 20.942], [-11.634, 13.658, 23.213], [-8.698, 20.108, 23.213], [-8.058, 16.003, 23.213], [-15.85, 15.417, 23.213], [-12.915, 21.868, 23.213], [-12.274, 17.763, 23.213], [-20.066, 17.176, 23.213], [-17.131, 23.627, 23.213], [-16.49, 19.522, 23.213], [-9.677, 17.958, 24.723], [-9.037, 13.853, 24.723], [-8.397, 9.748, 24.723], [-13.893, 19.717, 24.723], [-13.253, 15.612, 24.723], [-12.613, 11.507, 24.723], [-18.109, 21.477, 24.723], [-17.469, 17.372, 24.723], [-16.829, 13.267, 24.723]]}, "run_times": ["search of a film's placings with PET-MAD (174 atoms): 187 s on 16 vCPUs (AMD EPYC).", "r²SCAN+rVV10 relaxation of a slab, 5 runs (54 to 174 atoms): 45 to 722 s each on 16 vCPUs (AMD EPYC, Intel Xeon).", "r²SCAN+rVV10 levels of a slab (174 atoms): 141 s on 16 vCPUs (AMD EPYC)."]}